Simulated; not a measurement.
{"formula": "Ti2Ru3As2", "space_group": "R3m", "property": "band gap under pressure", "method": {"name": "r²SCAN, from cells of slightly less and more volume with the shape and atoms relaxed, at 0 K", "program": "dft", "known_error": "In our tests of r²SCAN on nine mostly stiff crystals without moments, the gap's dE/d ln V was on average 1.0 eV from the measured one and its dE/dP 7 meV per GPa, though a soft crystal's error per GPa can be many times that."}, "caution": "Some of these results are doubtful; see the notes after them.", "structure": {"cell": {"a": 4.211, "c": 20.565}, "sites": [["Ti", "3a", 0, 0, 0], ["Ti", "3a", 0, 0, 0.4889], ["Ru", "3a", 0, 0, 0.1227], ["Ru", "3a", 0, 0, 0.6173], ["Ru", "3a", 0, 0, 0.8719], ["As", "3a", 0, 0, 0.2523], ["As", "3a", 0, 0, 0.7403]], "relaxed_in": "r²SCAN", "starting_structure": "a calculated one from the Open Quantum Materials Database"}, "values": {"gap_slope_with_pressure_meV_per_GPa": null, "gap_slope_with_log_volume_eV": null, "least_direct_gap_slope_with_log_volume_eV": -5.61, "hydrostatic_bulk_modulus_GPa": 208}, "ground_state": {"method": "r²SCAN", "program": "dft", "energy_above_hull_meV_per_atom": 29, "band_gap_eV": 0.58, "magnetic_order": "none"}, "notes_on_the_results": {"notes": ["With 2% less and more volume (steps of 0.02 in ln V), and the shape and atoms relaxed, the pressure changes by +4.36 and −3.97 GPa, which is a bulk modulus of 208 GPa. Each 1% of volume changes a by 0.32% and c by 0.37%.", "The r²SCAN gap changes by −10 meV when squeezed and by −100 meV when stretched. Those make no single slope, as the bottom of the conduction bands moves to another k-point when stretched. The squeezed side alone gives a dE/d ln V of 0.52 eV and the stretched side −5.00, and neither counts as a result.", "The least direct gap changes by +116 meV when squeezed and by −109 meV when stretched, so its dE/d ln V is −5.61 eV and its dE/dP is 27.0 meV per GPa.", "The remaining notes are on the crystal's structure and ground state.", "At its size, the gap in r²SCAN is typically 20 to 40% too narrow, by our tests, and can be under half the real one."]}, "run_times": {"this_property": ["r²SCAN relaxation in a fixed cell, 5 runs (7 atoms, 392 k-points): from 24 s (2 steps) to 42 s (6 steps) on 4 vCPUs (AMD EPYC), summing to 3.0 min.", "r²SCAN single point with band energies, 3 runs (7 atoms, bands at 39 k-points): from 15 s to 16 s (both of those: 242 k-points) on 4 vCPUs (AMD EPYC), summing to 47 s.", "Together these used 15 vCPU-minutes."]}}